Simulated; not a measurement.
{"formula": "CaBPO5", "space_group": "P3_121", "property": "electronic permittivity and Born charges", "method": {"name": "HSE06 perturbation theory, with the ions held, on the structure from r²SCAN", "program": "dft", "known_error": "In our tests of HSE06 on 19 crystals without moments, the electronic permittivity was typically 2% from the measured one, and at worst 35% too low."}, "notes": ["The indices and the reflectance, at normal incidence, hold well below the gap and above the vibrations, and the polarisability is by Clausius and Mossotti's relation. A single permittivity is a mean over directions, and the single index and the reflectance follow from the mean electronic permittivity. The principal indices are listed lowest first, and the birefringence is their spread.", "Tensors have x along a and y in the plane of a and b, and a Born tensor is that of the atom at its site's listed position, with a row for each direction of the field. An element's sites are numbered in the structure's order.", "The remaining notes are on the crystal's structure and ground state.", "The gap in r²SCAN is typically 20 to 30% too narrow, by our tests."], "caution": "Some of these results are doubtful; see the notes after them.", "structure": {"cell": {"a": 6.623, "c": 6.723}, "sites": [["Ca", "3a", 0.3982, 0, "1/3"], ["B", "3a", 0.8977, 0, "1/3"], ["P", "3b", 0.4186, 0, "5/6"], ["O", "3b", 0.9521, 0, "5/6"], ["O", "6c", 0.1369, 0.6033, 0.3193], ["O", "6c", 0.158, 0.3503, 0.0402]], "relaxed_in": "r²SCAN", "starting_structure": "a calculated one from the Materials Project"}, "values": {"electronic_permittivity": 2.71, "refractive_index": 1.65, "principal_refractive_indices": [1.644, 1.644, 1.654], "birefringence": 0.011, "reflectance_below_the_gap": 0.06, "electronic_polarisability_Å3_per_formula_unit": 7.39, "electronic_permittivity_tensor": [[2.7, 0, 0], [0, 2.7, 0], [0, 0, 2.74]], "born_charges_e": [{"site": "Ca", "mean": 2.56, "tensor": [[2.5, 0, 0], [0, 2.68, 0.05], [0, 0.25, 2.49]]}, {"site": "B", "mean": 2.51, "tensor": [[2.33, 0, 0], [0, 2.49, -0.37], [0, -0.28, 2.71]]}, {"site": "P", "mean": 3.5, "tensor": [[3.77, 0, 0], [0, 3.1, -0.19], [0, 0.04, 3.62]]}, {"site": "O1", "mean": -1.72, "tensor": [[-1.37, 0, 0], [0, -1.48, -0.53], [0, -0.53, -2.32]]}, {"site": "O2", "mean": -1.66, "tensor": [[-1.16, -0.11, -0.15], [-0.21, -2.06, -0.49], [-0.14, -0.39, -1.74]]}, {"site": "O3", "mean": -1.76, "tensor": [[-1.88, 0.55, 0.52], [0.46, -1.9, -0.3], [0.54, -0.34, -1.51]]}]}, "ground_state": {"method": "r²SCAN", "program": "dft", "energy_above_hull_meV_per_atom": 0, "magnetic_order": "none"}, "notes_on_the_results": {"notes": ["The structure's stability wasn't tested in HSE06. In r²SCAN a vibration at Γ is imaginary, at 117i cm⁻¹."]}, "run_times": {"this_property": ["HSE06 single point (24 atoms, 18 k-points): 26 s on 16 vCPUs (AMD EPYC).", "HSE06 DFPT permittivity and Born charges with their ground state (24 atoms, 18 k-points): 4.7 min on 16 vCPUs (Intel Xeon).", "Together these used 82 vCPU-minutes."]}}